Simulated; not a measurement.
{"fragment": "SiH4", "formula": "SiH4", "covered_by": "(Cp)*, 4 in the cell, or 2.7 a nm²", "abbreviations": {"Cp": "cyclopentadienyl, C5H5"}, "face": "CoSi₂(111)", "about": "Part of a network of reactions for the thermal atomic layer deposition of CoSi2 on itself. The slab was cut from the crystal at rev-vdW-DF2's lattice (a = 5.349 Å), and is 10.7 Å thick, with its lowest 50% of atoms held and Si outermost. In rev-vdW-DF2 it had the lowest surface energy of 18 endings of 9 low-index faces that aren't polar, each in its smallest cell, at chemical potentials midway between those of the film's equilibria with its two neighbouring solids. In rev-vdW-DF2's tests of this slab with Cl, CO and an adatom, a finer k-mesh than the energies' moved an energy of adsorption by up to 0.02 eV (1.6%), a wider cell (where the site was the same) by 0.01 eV (1.2%), and more held layers by 0.09 eV (7.5%), where the percentages are of those energies' mean size.", "method": "Plane-wave PAW DFT in our DFT code. rev-vdW-DF2 made the structures and vibrations, from starts that learned potentials proposed, and r²SCAN+rVV10, optB88-vdW and RPBE are single points on those structures. optB88-vdW is close kin to rev-vdW-DF2, so their agreement shows little. RPBE has no dispersion, so it binds large fragments too weakly, to the slab and to each other. A star marks what is adsorbed. Energies are electronic, with no zero-point energy unless they say so. PET-MAD ran with D3 dispersion. The slab is Co48Si96, with its lowest 72 atoms held, in a cell of 1.49 nm² by 32.5 Å, with a dipole correction. Its k-mesh is 2×2 shifted for structures and 3×3 shifted for energies, which are extrapolated from a Gaussian smearing of 0.2 eV. Each energy had a search for lower electronic states. rev-vdW-DF2's also tested for a magnet, and the other methods have spin only where it found one. In a bond or a structure the slab's atoms are marked (s) and the layer's (l), and z is from the slab's highest atom under the layer alone. Atoms count as bonded within 1.22 times the sum of their covalent radii plus 0.1 Å, and hollows of different stacking aren't told apart. Wavenumbers are with the slab held still, so by the reduced mass the stretch of a bond to one of its atoms is too low, by up to about half where that atom is much the lighter. The layer is held still too, so the stretch of a heavy atom's bond to one of its light atoms can be several times too low. The layer's copies are spectators, and whatever the equation names is added to them. Every structure has that same count, which stay whole on the slab but are arranged anew, and its energy is taken against the layer alone, as its own search arranged it, which needn't be the lowest way. What is added can squeeze the spectators into the rest of a small cell, which can cost more than on a wide face at this coverage. Only a metal atom that is added, bare or in a complex, may bond to spectators, and not if one of its ligands is their like. Any other bond to one counts as another species, and so as another step. Whether such a layer would form, or last at a process's temperature, isn't tested here.", "the_layer_alone_in_rev-vdW-DF2": {"copies_by_their_bonds": {"C to 1 Co; C to 1 Co and 1 Si; C to 1 Si": 2, "C to 1 Co and 1 Si (×2); C to 1 Si": 1, "C to 1 Co and 1 Si; C to 1 Si (×2)": 1}}, "known_errors": ["Against 9 binding energies of H, O and small molecules on Ru, Rh and Ir, derived from measurements, the mean absolute error was 0.33 eV (29% of the mean size) in rev-vdW-DF2, 0.49 (43%) in r²SCAN+rVV10, 0.33 (29%) in optB88-vdW and 0.29 (25%) in RPBE. In rev-vdW-DF2, all of them were too strong. RPBE's error is mostly that of NH₃ and two alkanes, which it binds too weakly or not at all. In rev-vdW-DF2, 7 differences between them of over 0.2 eV (0.61 on average) were 25% off, and 100% had the right sign. So rev-vdW-DF2 missed our pass mark (0.2 eV and 25%, with differences under 50% off and 85% right in sign). Trends between faces are barely tested. No measured case had a halogen, a precursor or a large ligand, or was on Mo or a compound.", "That check is of clean faces. Among spectators only two values were checked, water's binding among O on Ru and CO's barrier to burning among O on Rh (with 0.44 of a layer, against the measured 0.5), and the mean absolute error was 0.18 eV (20% of the mean size) in rev-vdW-DF2, 0.33 (37%) in r²SCAN+rVV10, 0.18 (21%) in optB88-vdW and 0.27 (30%) in RPBE. These are too few for a pass.", "A lower arrangement may exist. A fragment that is no step's reactant has seldom had such a start.", "Of 161 random states and tops on covered faces, a search twice as long from another seed found one lower by over 0.1 eV for 29 (18%), by 1.12 eV at most, and only a higher one for 25. It found one for 1 of the 2 that had none.", "In 14 random cases with no spin in the narrower cells, VASP's r²SCAN+rVV10 gave the saddles' heights over their two ends within 0.008 eV of this program's on average (1.0% of their mean size), and 0.04 eV at worst."], "search": "The learned potential PET-MAD relaxed 56 starts, and then 48 changes to the lowest. The starts brought the free molecule down onto the layer or into a hole in it, or took its poses from the clean face, so a lower form may lie behind a barrier. Another learned potential relaxed the lowest again. DFT relaxed 5 of the proposed structures.", "reaction": "SiH4(g) → SiH4*", "its_energy_eV": {"covered": {"rev-vdW-DF2": -0.25, "r²SCAN+rVV10": -0.24, "optB88-vdW": -0.32, "RPBE": 0.12, "range": "0.44 eV, 189% of their mean size (0.08 eV without RPBE)", "signs": "differ, but only by RPBE's"}, "clean": {"rev-vdW-DF2": -0.21, "r²SCAN+rVV10": -0.21, "optB88-vdW": -0.26, "RPBE": 0.09}}, "rise_from_the_clean_face_eV": {"rev-vdW-DF2": -0.04, "r²SCAN+rVV10": -0.04, "optB88-vdW": -0.06, "RPBE": 0.03, "range": "0.09 eV, of values near zero (0.02 eV without RPBE)", "signs": "too near zero to tell"}, "in_rev-vdW-DF2": {"bonded": "it lies clear of the slab", "bonded_on_the_clean_face": "no bond to the slab", "bonds_to_the_slab_Å": "none, and the nearest contact is 3.59 Å", "own_bonds_Å": {"Si1–H2": 1.49, "Si1–H3": 1.49, "Si1–H4": 1.49, "Si1–H5": 1.49}, "bader_charge_e": 0.0, "bader_charges_e": {"Si1": 2.62, "H2": -0.66, "H3": -0.66, "H4": -0.65, "H5": -0.65}, "work_function_eV": {"the_layer_alone": 3.91, "with_it": 3.9}, "wavenumbers_cm-1": "37 43 68 100 135 164 877 883 885 942 949 2151 2171 2179 2180", "to_the_nearest_spectators_Å": ["H3–H(l) 2.31", "H3–H(l) 2.63", "Si1–H(l) 3.48"], "structure_Å": "Si1 0.00 0.00 4.57; H2 0.51 0.71 5.77; H3 0.56 0.65 3.34; H4 -1.49 0.08 4.52; H5 0.43 -1.43 4.60; H(l) 0.62 2.60 2.10; H(l) 3.09 0.18 2.78; H(l) -1.33 2.74 2.89"}, "notes": ["Some of the clean face's values are from a cell of another width."], "run_times": ["a search for a fragment's layers with the learned potential PET-MAD (244 atoms): 6,794 s on 16 vCPUs (AMD EPYC).", "anneals by molecular dynamics, and relaxations with a learned potential, and not DFT (184 atoms): 111 s on one shared H100.", "relaxations with a learned potential, and not DFT, 2 runs (184 to 189 atoms): 3 to 4 s each on one shared H100.", "rev-vdW-DF2 relaxation of a slab in our DFT code, 10 runs (184 to 189 atoms): 186 to 993 s each on 16 vCPUs (AMD EPYC, Intel Xeon).", "rev-vdW-DF2 single point on a slab in our DFT code, with a search for lower electronic states, 4 runs (184 to 189 atoms): 162 to 1,585 s each on 16 vCPUs (AMD EPYC, Intel Xeon).", "a search for a fragment's poses with the learned potential PET-MAD (149 atoms): 226 s on 16 vCPUs (AMD EPYC).", "a search for a fragment's poses among spectators with the learned potential PET-MAD (189 atoms): 869 s on 16 vCPUs (AMD EPYC).", "r²SCAN+rVV10 single point on a slab in our DFT code, with a search for lower electronic states, 2 runs (184 to 189 atoms): 360 to 1,268 s each on 16 vCPUs (AMD EPYC, Intel Xeon).", "optB88-vdW single point on a slab in our DFT code, with a search for lower electronic states, 2 runs (184 to 189 atoms): 156 to 175 s each on 16 vCPUs (Intel Xeon).", "RPBE single point on a slab in our DFT code, with a search for lower electronic states, 2 runs (184 to 189 atoms): 106 to 127 s each on 16 vCPUs (AMD EPYC, Intel Xeon).", "rev-vdW-DF2 force constants of an adsorbate by finite differences in our DFT code (189 atoms): 1,658 s on 16 vCPUs (Intel Xeon)."]}